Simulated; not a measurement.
{"formula": "Sr2AlRhO6", "space_group": "Fm-3m", "property": "magnetic moments under pressure", "method": {"name": "r²SCAN, from cells of slightly less and more volume with the shape and atoms relaxed, at 0 K", "program": "dft", "known_error": "In our tests of r²SCAN on three strongly magnetic metals, the net moment's fall with pressure was within 12% of the measured one in two of them, but three times too small in YFe₂, and in 29 crystals whose d ln m/d ln V was 1 or more, another meta-GGA found no magnetic order in half, and typically differed by a factor of two in the rest."}, "notes": ["The remaining notes are on the crystal's structure and ground state.", "Without a U, r²SCAN can turn an insulating oxide or halide with moments into a metal.", "r²SCAN can give a metal moments that are too large, or that the real one lacks, and can choose the wrong order."], "caution": "The crystal's structure or ground state is in some doubt; see the notes after the results.", "values": {"log_moment_slope_with_log_volume": 0.37, "hydrostatic_bulk_modulus_GPa": 181}, "structure": {"cell": {"a": 7.687}, "sites": [["Sr", "8c", 0.25, 0.25, 0.25], ["Al", "4a", 0, 0, 0], ["Rh", "4b", 0.5, 0.5, 0.5], ["O", "24e", 0.2461, 0, 0]], "relaxed_in": "r²SCAN", "starting_structure": "a calculated one from the Alexandria database"}, "ground_state": {"method": "r²SCAN", "program": "dft", "energy_above_hull_meV_per_atom": 0, "magnetic_order": "antiferromagnetic"}, "notes_on_the_results": {"notes": ["With 2% less and more volume (steps of 0.02 in ln V), and the shape and atoms relaxed, in the same magnetic order, the pressure changes by +3.79 and −3.47 GPa, which is a bulk modulus of 181 GPa.", "The integral of the spin density's size, which is 0.17 μB per atom, changes by −0.75% when squeezed and by +0.73% when stretched, so d ln m/d ln V is 0.37.", "The remaining notes are on the crystal's structure and ground state.", "The crystal's relaxation began in space group I4/m with 10 atoms in the primitive cell, and ended within 0.03 Å of the higher symmetry of space group Fm-3m.", "Against the structure on which the magnetic orders were first compared, the lowest one's relaxation shifts atoms by up to 0.04 Å.", "The ground state leaves out spin–orbit coupling, which is strong on Rh, and can change or remove the moments, and with them the order and any gap."]}, "run_times": {"this_property": ["r²SCAN relaxation in a fixed cell, 9 runs (20 atoms, 450 k-points, spin-polarised): from 36 s (2 steps) to 4.0 min (4 steps) on 16 vCPUs, summing to 18 min."]}}